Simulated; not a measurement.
{"formula": "C28H26Mn2N4O10", "space_group": "P-1", "property": "surface energy and band edges", "of": {"face": "(1 1 0)", "termination": "H, with MnCH at 0.24 Å beneath it as cut"}, "method": {"name": "r²SCAN+rVV10 on a slab, with HSE06 for the band edges that are marked so", "program": "dft", "known_error": "Magnets with a gap are untested, and on ten faces of other crystals ionisation energies were on average 0.8 eV too low in r²SCAN and 0.4 eV off in HSE06, and up to 1.7 and 1.1 too low."}, "notes": ["The slab was started in the crystal's magnetic order, and no other was tried at the face.", "Layers, chains or molecules can stay where the learned potential left them, with forces under the limit, so the outer atoms' moves are unsure.", "The moments are sizes, for each element's outermost atoms, however deep those lie. Each is within a sphere whose radius is about 0.4 of its atom's shortest bond, so a change in that bond at the face changes the value by that alone.", "The cut breaks 2.0 Mn–O (2.06 Å) bonds per nm², besides 2.0 Mn–O (2.80 Å) contacts, for the two new faces together.", "The slab's atoms weren't shaken in DFT, so any distortion that orders the orbitals at the face may have been missed. In our tests with a U on six faces whose ions have a choice of orbitals, shaking lowered two surface energies, by 12 and 23%.", "The slab is bare and stoichiometric. A learned potential (PET-OMat) chose its cut and starting positions, from which r²SCAN+rVV10 relaxed it, with its middle held. A reconstruction may have been missed.", "The remaining notes are on the crystal's structure and ground state.", "Without a U, the gap in r²SCAN+rVV10 of a compound with moments on an open d shell can be several times too narrow.", "r²SCAN+rVV10 can choose the wrong magnetic order, or give one to a crystal that really has none."], "caution": "The crystal's structure or ground state is in some doubt; see the notes after the results.", "values": {"surface_energy_J_per_m2": 0.31, "ionisation_energy_eV": 5.06, "electron_affinity_eV": 3.92, "ionisation_energy_hse06_eV": 6.28, "electron_affinity_hse06_eV": 3.59, "gap_at_face_eV": 1.14, "tensile_surface_stress_averaged_over_directions_N_per_m": 0.3, "outer_atoms_move_out_from_slab_middle_A": {"H": -0.46}, "moment_within_spheres_of_topmost_atoms_μB": {"Mn": 4.04}, "their_moment_within_spheres_in_the_crystal_μB": {"Mn": 4.06}}, "structure": {"cell": {"a": 7.525, "b": 9.782, "c": 10.409, "alpha": 77.48, "beta": 67.97, "gamma": 67.88}, "sites": [["N", "2i", 0.1022, 0.0763, 0.1817], ["N", "2i", 0.3926, 0.8396, 0.0638], ["H", "2i", 0.0795, 0.8169, 0.6404], ["H", "2i", 0.167, 0.5847, 0.025], ["H", "2i", 0.1004, 0.206, 0.8543], ["H", "2i", 0.1364, 0.4902, 0.6725], ["H", "2i", 0.1565, 0.3711, 0.4172], ["H", "2i", 0.1613, 0.0825, 0.4812], ["H", "2i", 0.265, 0.5933, 0.7641], ["H", "2i", 0.3081, 0.5081, 0.5052], ["H", "2i", 0.2925, 0.4149, 0.1644], ["H", "2i", 0.314, 0.0221, 0.7653], ["H", "2i", 0.38, 0.9517, 0.4539], ["H", "2i", 0.4337, 0.2091, 0.3266], ["H", "2i", 0.4127, 0.369, 0.9109], ["Mn", "2i", 0.2645, 0.8682, 0.2862], ["C", "2i", 0.0484, 0.6706, 0.3841], ["C", "2i", 0.0431, 0.8079, 0.7525], ["C", "2i", 0.091, 0.6779, 0.9655], ["C", "2i", 0.0743, 0.4236, 0.5145], ["C", "2i", 0.0603, 0.2031, 0.9657], ["C", "2i", 0.1445, 0.683, 0.822], ["C", "2i", 0.1542, 0.0809, 0.0425], ["C", "2i", 0.2216, 0.4371, 0.5754], ["C", "2i", 0.313, 0.9484, 0.9772], ["C", "2i", 0.3732, 0.2896, 0.6047], ["C", "2i", 0.3756, 0.934, 0.8355], ["C", "2i", 0.4017, 0.3102, 0.1265], ["C", "2i", 0.4809, 0.197, 0.2165], ["C", "2i", 0.4686, 0.2863, 0.987], ["O", "2i", 0.0502, 0.7815, 0.431], ["O", "2i", 0.1468, 0.6372, 0.2632], ["O", "2i", 0.2472, 0.9892, 0.4387], ["O", "2i", 0.389, 0.1772, 0.5564], ["O", "2i", 0.4755, 0.2912, 0.6776]], "relaxed_in": "r²SCAN+rVV10", "starting_structure": "a measured one from the Crystallography Open Database", "slab": {"atoms": 210, "thickness_A": 19.2, "surface_cell": {"a": 9.84, "b": 10.41, "gamma": 94.1}}}, "ground_state": {"method": "r²SCAN+rVV10", "program": "dft", "energy_above_hull_meV_per_atom": 168, "magnetic_order": "ferromagnetic", "kind_of_order_is_decided_in_this_method": false}, "notes_on_the_results": {"notes": ["The remaining notes are on the crystal's structure and ground state.", "The magnetic order is undecided, since the lowest states are too close to rank with confidence."]}, "run_times": {"this_property": ["The learned potential PET-OMat, first guess at the structure, which DFT may not use (70 atoms): 32 s on 4 vCPUs (AMD EPYC).", "The learned potential PET-OMat, screening and relaxations of candidate slabs, 6 runs: from 10 s (at most 96 atoms) to 19 min (at most 200 atoms, 8 faces) on 16 vCPUs (Intel Xeon), summing to 38 min.", "r²SCAN+rVV10 relaxation in a fixed cell, 6 runs (spin-polarised, cell with vacuum): from 1.7 min (140 atoms, 4 k-points, 15 steps) to 7.0 min (210 atoms, 6 k-points, 17 steps) on 16 vCPUs (AMD EPYC), summing to 24 min.", "r²SCAN+rVV10 single point, 12 runs (spin-polarised): from 19 s (70 atoms, 24 k-points) to 2.2 min (210 atoms, 9 k-points, cell with vacuum) on 16 vCPUs (AMD EPYC), summing to 12 min.", "r²SCAN+rVV10 single point with band energies, 4 runs (spin-polarised): from 13 s (70 atoms, 12 k-points, bands at 1 k-point) to 4.2 min (210 atoms, 9 k-points, bands at 14 k-points, cell with vacuum) on 16 vCPUs (AMD EPYC), summing to 11 min.", "HSE06 single point with band energies (70 atoms, 12 k-points, bands at 2 k-points, spin-polarised): 44 s on 32 vCPUs (AMD EPYC).", "HSE06 single point, 2 runs (140 atoms, spin-polarised, cell with vacuum): 2.2 min (2 k-points) and 4.7 min (4 k-points) on 16 vCPUs (AMD EPYC).", "Together these used 25 vCPU-hours.", "These runs were for 3 cuts of its faces together."]}}